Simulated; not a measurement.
{"formula": "Fe5B3", "space_group": "I4/mcm", "property": "thermal expansion", "method": {"name": "the quasi-harmonic approximation to first order (Grüneisen's relation), by finite displacements in r²SCAN", "program": "The DFT code for the forces and stresses, with our own scripts for the phonons and their sums", "known_error": "In our test of r²SCAN on 24 metals, mostly elements, the mean coefficient near 300 K was typically 10% from the measured one, and nine in ten were within 27%, while along an axis r²SCAN and PBEsol differed by up to 7 × 10⁻⁶/K in seven metals, and by 17 in a layered one."}, "notes": ["The phonons are frozen waves at one special wavevector, in a supercell of 32 atoms, with the crystal pulled and pushed by up to 0.8%.", "The modes and the stiffness are kept as at 0 K, so above 300 K a real crystal's coefficient usually rises further than these do.", "The full quasi-harmonic approximation, which lets the crystal soften as it swells and here, as a simplification, takes each frequency as a straight line in the strain, is no surer than the first order.", "In our test, a finer set of wavevectors typically moved the Grüneisen parameter of a group of modes by under 0.1, but by up to 0.4, and its mean frequency by up to 6%.", "The listed modes are at the volume of 0 K, and their Grüneisen parameters are for pressure from all sides. A single mode's is less sure than a group's, above all at a low frequency.", "In a metal the axes are much less sure than their mean.", "Left out are defects, melting and other changes of phase, and any anharmonicity beyond the modes' shift with strain.", "The spins are held in their order of 0 K at every temperature, so the change of volume as that order is lost, as in Invar, is left out too, as is their heat capacity.", "Heat's excitation of an ion's low-lying d or f levels isn't calculated, so where such levels are unequally filled the axes can be far off.", "In our test of r²SCAN on magnetic metals, the mean coefficient was 1% too high for Fe, 18% too high for Co, 19% too low for Ni (against values from memory), and 2.4 times the measured one for Cr, which is near its Néel point.", "A mean coefficient is over the directions, and at one temperature unless a range is named. The bulk moduli are Reuss's bound. Those at 0 and 300 K are the static lattice's at those temperatures' volumes, so they have only the softening that comes from swelling. The modes are grouped by frequency, and their Grüneisen parameters are weighted by heat capacity. Those, the thermal pressures and any compliances are at the volume of 0 K with zero-point motion, and the mean coefficient is the thermal pressure over three times the modulus there.", "Wavevectors q are in the reciprocal axes of the conventional cell.", "The remaining notes are on the crystal's structure and ground state.", "r²SCAN puts the magnetic metals Cr, Fe and Co too low in energy beside many of their compounds, so one that has been made can seem unstable, most of all where that element is among its competing phases.", "r²SCAN can give a metal moments that are too large, or that the real one lacks, and can choose the wrong order."], "structure": {"cell": {"a": 5.377, "c": 9.922}, "sites": [["Fe", "4c", 0, 0, 0], ["Fe", "16l", 0.1705, 0.6705, 0.1466], ["B", "4a", 0, 0, 0.25], ["B", "8h", 0.3819, 0.8819, 0]], "relaxed_in": "r²SCAN", "starting_structure": "a calculated one, made by putting other elements into a structure from the Materials Project or the Crystallography Open Database and relaxing it with the learned potential PET-OMat"}, "values": {"mean_linear_expansion_at_300_K_1e-6_per_K": 7.6, "expansion_by_axis_at_300_K_1e-6_per_K": {"a": 6.3, "b": 6.3, "c": 10.1}, "thermal_pressure_by_axis_at_300_K_MPa_per_K": {"a": 4.7, "b": 4.7, "c": 5.3}, "compliances_at_0_K_per_TPa": {"S11 + S12": 2.49, "S13": -1.05, "S33": 3.81}, "mean_linear_expansion_by_temperature_1e-6_per_K": {"100 K": 2.6, "200 K": 6.0, "300 K": 7.6, "400 K": 8.3, "500 K": 8.7, "700 K": 9.1, "1000 K": 9.2, "1300 K": 9.2}, "mean_linear_expansion_from_300_to_1000_K_1e-6_per_K": 8.8, "fully_quasi_harmonic_expansion_at_300_K_1e-6_per_K": 7.8, "electrons_part_of_expansion_1e-6_per_K": -0.1, "mean_gruneisen_parameter_at_300_K": 1.35, "mean_frequency_by_third_of_the_modes_cm-1": {"lowest": 192, "middle": 299, "highest": 548}, "gruneisen_parameter_by_third_of_the_modes": {"lowest": 1.3, "middle": 1.5, "highest": 1.4}, "part_of_mean_expansion_by_third_of_the_modes_1e-6_per_K": {"lowest": 2.8, "middle": 2.9, "highest": 1.9}, "thermal_pressure_at_300_K_MPa_per_K": 4.9, "zero_point_swelling_percent_of_volume": 0.73, "volume_at_300_K_Å3_per_atom": 9.06, "density_at_300_K_g_per_cm3": 7.14, "static_bulk_modulus_GPa": 223, "bulk_modulus_at_0_K_GPa": 217, "bulk_modulus_at_300_K_GPa": 214, "heat_capacity_at_constant_pressure_at_300_K_J_per_K_mol_atoms": 20.1, "specific_heat_at_300_K_J_per_g_K": 0.516, "electrons_part_of_heat_capacity_J_per_K_mol_atoms": 0.3, "calculated_wavevectors": [{"at": "q = (1/2, 1/2, 0)", "modes_as_cm-1_and_gruneisen_parameter": [[130, 0.7], [144, 1.8], [169, 1.3], [170, 0.94], [185, 1.33], [187, 1.18], [189, 1.25], [194, 1.14], [196, 1.13], [201, 1.26], [207, 1.67], [209, 1.35], [213, 1.42], [218, 1.31], [227, 1.41], [230, 1.47], [238, 1.62], [245, 1.48], [251, 1.38], [256, 1.3], [275, 1.53], [276, 1.52], [283, 1.65], [298, 1.11], [300, 1.21], [303, 1.44], [304, 1.47], [309, 1.25], [328, 1.38], [333, 1.47], [392, 1.91], [396, 1.77], [464, 1.79], [464, 1.7], [467, 1.8], [467, 1.72], [491, 1.42], [492, 1.37], [530, 1.11], [531, 1.35], [533, 1.17], [536, 1.31], [587, 1.52], [588, 1.48], [598, 1.39], [601, 1.35], [709, 0.97], [712, 0.96]]}]}, "ground_state": {"method": "r²SCAN", "program": "dft", "energy_above_hull_meV_per_atom": 12, "magnetic_order": "ferromagnetic"}, "notes_on_the_results": {"notes": ["The wavevectors were chosen by the learned potential PET-OMat, which gives 8.5 × 10⁻⁶/K for the mean coefficient at 300 K, on a structure that the potential relaxed and DFT didn't. In our tests such a set typically missed a denser one's mean coefficient by 1%, and one time in ten by 4%, and an axis by three times as much.", "No mode at these wavevectors has a negative Grüneisen parameter.", "In DFT the crystal has no imaginary mode at the wavevectors that were calculated for these numbers, near the volume that zero-point motion gives it. The electrons are smeared by 0.25 eV, which can hide an instability that comes from states near the Fermi level. The crystal is stable throughout the zone in the learned potential PET-OMat, on a structure that the potential relaxed and DFT didn't.", "A separate calculation of its harmonic spectrum, by frozen waves, found no imaginary mode at its own wavevectors."]}, "run_times": {"this_property": ["The learned potential PET-OMat, relaxation, and quasi-harmonic phonons in supercells (16-atom unit cell): 1.9 min on 4 vCPUs (AMD EPYC).", "r²SCAN single point, 16 runs (16 atoms, 245 k-points, spin-polarised): 39 to 50 s each on 4 vCPUs (Intel Xeon), summing to 12 min.", "r²SCAN single point, 36 runs (32 atoms, 108 k-points, spin-polarised): 40 s to 3.3 min each on 16 vCPUs, summing to 68 min.", "Together these used 19 vCPU-hours."]}}